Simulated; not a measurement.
{"formula": "Tm3Ni6Si2", "space_group": "Im-3m", "property": "electron–phonon coupling and superconductivity", "method": {"name": "An attempt at harmonic phonons and their coupling to the electrons by linear response in r²SCAN, without spin–orbit coupling, and then at the isotropic Eliashberg equations, with an assumed μ* of 0.13, the conventional value (arXiv:cond-mat/9604124), which we take at the phonons' root mean square energy", "program": "our DFT code"}, "notes": ["Our DFT code relaxed the crystal again in r²SCAN, where its volume is the same. Linear response gave its harmonic phonons and their coupling to the electrons, on a mesh that stands for a supercell 15 Å wide. The electrons' smearing of 0.4 eV, with which the phonons were calculated, can hide a weak charge-density wave. For the sums over the Fermi surface, the phonons and their coupling were interpolated onto a much denser mesh.", "The 4f moments of Tm, which would break the pairs and could remove any transition, are left out.", "The remaining notes are on the crystal's structure and ground state.", "Tm is calculated as trivalent, with its 4f electrons held in the core, so their moment and levels are left out. Its PAW file is pslibrary's, regenerated with an added f projector that was set by agreement with VASP."], "caution": "Some of these results are doubtful; see the notes after them.", "values": {"electron_phonon_coupling_lambda": null, "superconducting_temperature_without_4f_moments_K": null}, "structure": {"cell": {"a": 8.625}, "sites": [["Tm", "12e", 0.2875, 0, 0], ["Ni", "24h", 0, 0.3305, 0.3305], ["Si", "8c", 0.25, 0.25, 0.25]], "relaxed_in": "r²SCAN", "starting_structure": "a calculated one from the Materials Project"}, "ground_state": {"method": "r²SCAN", "program": "our DFT code", "energy_above_hull_meV_per_atom": 0, "magnetic_order_without_4f_moments": "none"}, "notes_on_the_results": {"notes": ["No value is given. It is a semimetal or a poor metal, with a plasma energy of 1.3 eV in r²SCAN, whose few carriers depend too much on the functional and the mesh.", "The run's numbers follow all the same. They may be far off.", "Coupling: λ = 0.12, with 0.19 states per eV per atom at r²SCAN's Fermi level. The density of states is averaged over much less than 0.1 eV, and a mean over that range differs from it. The phonons that couple have a logarithmic mean of 17.4 meV and a root mean square of 20.0 meV, so λ⟨ω²⟩ = 47 meV². That product goes inversely as the mass of the atoms that move, so it weighs light atoms most, and compares the strength of scattering only between crystals of like masses. The highest phonon is 45.6 meV.", "Phonons under 18.1 meV give half of λ. By wavevector, the 33% of the zone that couples most strongly gives half. The three lowest of the 66 branches give 5%. By the atoms that move, Tm gives 0.04, Ni gives 0.06 and Si gives 0.02.", "Transition: the isotropic Eliashberg equations give none down to 0.1 K with an assumed repulsion of μ* = 0.13, or even 0.10.", "The coupling makes the electrons 1 + λ = 1.12 times as heavy, and with that their heat capacity over the temperature is γ = 5.38 mJ/(mol K²) per formula unit. The bands alone give a plasma energy of E = 1.3 eV and a Fermi speed of v = 0.23 × 10⁶ m/s, in the mean over directions. With no isotropic transition, no gap, penetration depth or coherence length is given.", "With an eighth of the points on the mesh for the Fermi surface, λ comes out 3% lower. The density of states on the mesh for the Fermi surface is 6% below the converged one, so λ is probably about as much too low. The figure that is given for the states at the Fermi level is the converged one, and not the mesh's. The phonons' own mesh wasn't refined."], "on_the_method": {"known_error": "In our tests on 39 superconductors it gave 0.3 to 5.5 times the measured transition temperature, and typically 1.3 times, on 20 its λ was typically 1.5 times the value inferred from experiment, and a few metals that hardly superconduct, or don't, got transitions of up to 12 K, but no crystal in those tests has 4f moments. Those runs had passed the checks that this one failed."}}, "run_times": {"this_property": ["Our DFT code, r²SCAN single point, 2 runs (22 atoms): 6 s (3×3×3 k-mesh) and 32 s (7×7×7 k-mesh) on 4 vCPUs.", "Our DFT code, r²SCAN relaxation (22 atoms, 5×5×5 k-mesh, 2 steps): 8 s on 16 vCPUs (Intel Xeon).", "Our DFT code, r²SCAN DFPT electron–phonon coupling with its ground state, Boltzmann resistivity and Eliashberg equations (22 atoms, 4×4×4 k-mesh, 2×2×2 q-mesh, 12×12×12 fine k- and q-mesh): 49 min on 60 vCPUs (Intel Xeon).", "Together these used 49 vCPU-hours."]}}